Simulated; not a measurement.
{"fragment": "SiH3CH3", "formula": "SiCH6", "face": "CsCl-type RuSi(110)", "about": "Part of a network of reactions for the thermal atomic layer deposition of RuSi on itself. The slab was cut from the crystal at rev-vdW-DF2's lattice (a = 2.931 Å), and is 6.3 Å thick, with its lowest 50% of atoms held and Ru and Si outermost. In rev-vdW-DF2 it had the lowest surface energy of 8 endings of 5 low-index faces that aren't polar, each in its smallest cell, at chemical potentials midway between those of the film's equilibria with its two neighbouring solids. In rev-vdW-DF2's tests of this slab with Cl, CO and an adatom, a finer k-mesh than the energies' moved an energy of adsorption by up to 0.03 eV (1.5%), a wider cell (where the site was the same) by 0.02 eV (1.1%), and more held layers by 0.04 eV (2.2%), where the percentages are of those energies' mean size. The film is taken to be this form of the crystal, though it may grow in another, or be amorphous.", "method": "Plane-wave PAW DFT. rev-vdW-DF2 made the structures and vibrations, from starts that learned potentials proposed, and r²SCAN+rVV10, optB88-vdW and RPBE are single points on those structures. optB88-vdW is close kin to rev-vdW-DF2, so their agreement shows little, and RPBE has no dispersion, so it binds large fragments too weakly. A star marks what is adsorbed. Each fragment is alone in its cell on a clean face, where a film that grows is crowded and rough. Energies are electronic, with no zero-point energy unless they say so. The slab is Ru32Si32, with its lowest 32 atoms held, in a cell of 0.97 nm² by 22.5 Å, with a dipole correction. Its k-mesh is 2×2 shifted for structures and 3×3 for energies, which are extrapolated from a Gaussian smearing of 0.2 eV. Each energy had a search for lower electronic states. rev-vdW-DF2's also tested for a magnet, and the other methods have spin only where it found one. Free molecules and solids were relaxed in rev-vdW-DF2 too, in cells and meshes of their own, and each method has one cutoff for them and the slab. Atoms count as bonded within 1.22 times the sum of their covalent radii plus 0.1 Å, and hollows of different stacking aren't told apart. Wavenumbers are with the slab held still, so by the reduced mass the stretch of a bond to one of its atoms is too low, by up to about half where that atom is much the lighter.", "search": "The learned potential PET-MAD relaxed 40 starts, which were made by bringing the free molecule down onto the face, and as that could put its centre on the slab, 24 more that were docked. It then tried 16 changes to the lowest. Another learned potential relaxed 96 more starts. DFT relaxed 2 of the proposed structures.", "known_errors": ["Against 9 binding energies of H, O and small molecules on Ru, Rh and Ir, derived from measurements, the mean absolute error was 0.33 eV (29% of the mean size) in rev-vdW-DF2, 0.49 (43%) in r²SCAN+rVV10, 0.33 (29%) in optB88-vdW and 0.29 (25%) in RPBE. In rev-vdW-DF2, all of them were too strong. RPBE's error is mostly that of NH₃ and two alkanes, which it binds too weakly or not at all. In rev-vdW-DF2, 7 differences between them of over 0.2 eV (0.61 on average) were 25% off, and 100% had the right sign. So rev-vdW-DF2 missed our pass mark (0.2 eV and 25%, with differences under 50% off and 85% right in sign). Trends between faces are barely tested. No measured case had a halogen, a precursor or a large ligand, or was on Mo or a compound.", "A random 75 early fragments were searched again, about three times as hard and from another seed. In rev-vdW-DF2 that found a state over 0.1 eV lower (3% of a mean formation energy) in 6 of them, by at most 0.8 eV. The larger ones among them had had about 50 to 65 starts on PET-MAD, where later ones have 112."], "first_starts_that_became_something_else_on_PET-MAD": {"SiH2CH3* + H*": 20}, "adsorption_energy_eV": {"reaction": "SiH3CH3(g) → SiH3CH3*", "rev-vdW-DF2": -1.65, "r²SCAN+rVV10": -1.86, "optB88-vdW": -1.47, "RPBE": -0.89, "range": "0.97 eV, 66% of their mean size (0.39 eV without RPBE)", "signs": "agree"}, "formation_energy_eV": {"reaction": "CH4(g) + SiH4(g) → SiH3CH3* + H2(g)", "rev-vdW-DF2": -1.41, "r²SCAN+rVV10": -1.6, "optB88-vdW": -1.22, "RPBE": -0.56, "range": "1.04 eV, 87% of their mean size (0.38 eV without RPBE)", "signs": "agree"}, "desorption": {"about": "Whole, by detailed balance with an ideal gas, assuming that every collision sticks with no barrier, on 15 sites a nm². It may react sooner. The adsorbate's atoms vibrate harmonically on a rigid slab, with imaginary modes and those under 50 cm⁻¹ raised to that, which understates the entropy of what is loosely bound.", "°C": [200, 300, 400], "rev-vdW-DF2_zero_point_change_on_adsorbing_eV": -0.01, "free_energy_of_adsorption_at_10_Pa_eV": {"rev-vdW-DF2": [-0.46, -0.21, 0.03], "r²SCAN+rVV10": [-0.67, -0.42, -0.18], "optB88-vdW": [-0.27, -0.03, 0.22], "RPBE": [0.31, 0.55, 0.8]}, "log10_rate_constant_per_s": {"rev-vdW-DF2": [-0.8, 2.2, 4.2], "r²SCAN+rVV10": [-3.0, 0.3, 2.7], "optB88-vdW": [1.2, 3.8, 5.6], "RPBE": [7.3, 8.9, 10.0], "range": [10.3, 8.6, 7.3], "range_without_RPBE": [4.2, 3.5, 2.9]}}, "in_rev-vdW-DF2": {"bonded": "Si to 2 Ru; H to 1 Ru (×2)", "bonds_to_the_slab_Å": {"Si5–Ru(s)": [2.48, 2.48], "H6–Ru(s)": [1.68], "H8–Ru(s)": [1.68]}, "own_bonds_Å": {"C1–H2": 1.1, "C1–H3": 1.1, "C1–H4": 1.1, "C1–Si5": 1.88, "Si5–H6": 1.8, "Si5–H7": 1.5, "Si5–H8": 1.81}, "bader_charge_e": 0.1, "bader_charges_e": {"C1": -0.71, "H2": 0.02, "H3": 0.02, "H4": 0.02, "Si5": 2.09, "H6": -0.34, "H7": -0.66, "H8": -0.34}, "work_function_eV": {"clean": 5.14, "with_it": 4.67}, "d_band_centre_of_the_bonded_atoms_when_clean_eV": -1.33, "largest_move_of_a_slab_atom_Å": 0.18, "wavenumbers_cm-1": "80 98 119 194 204 275 361 391 663 682 701 750 840 887 894 1237 1396 1398 1718 1738 2111 2935 3015 3020", "structure_Å": "C1 0.00 0.00 3.30; H2 -0.59 -0.66 3.95; H3 0.45 0.78 3.93; H4 0.81 -0.59 2.85; Si5 -1.13 0.80 2.03; H6 -2.16 -0.65 1.69; H7 -2.18 1.54 2.80; H8 -0.11 2.25 1.69; Ru(s) -1.93 -0.43 0.03; Ru(s) -0.24 1.96 0.03"}, "run_times": ["a search for a fragment's poses with the learned potential PET-MAD (72 atoms): 350 s on 16 vCPUs (AMD EPYC).", "relaxations with a learned potential, and not DFT (72 atoms): 17 s on one shared H100.", "rev-vdW-DF2 relaxation of a slab, 3 runs (64 to 72 atoms): 22 to 108 s each on 16 vCPUs (AMD EPYC).", "rev-vdW-DF2 single point on a slab, with a search for lower electronic states, 3 runs (64 to 72 atoms): 13 to 226 s each on 16 vCPUs (AMD EPYC, Intel Xeon).", "r²SCAN+rVV10 single point on a slab, with a search for lower electronic states, 2 runs (64 to 72 atoms): 57 to 131 s each on 16 vCPUs (AMD EPYC).", "optB88-vdW single point on a slab, with a search for lower electronic states, 2 runs (64 to 72 atoms): 25 to 47 s each on 16 vCPUs (AMD EPYC).", "RPBE single point on a slab, with a search for lower electronic states, 2 runs (64 to 72 atoms): 15 to 41 s each on 16 vCPUs (AMD EPYC).", "rev-vdW-DF2 force constants of an adsorbate by finite differences in the DFT code, 2 runs (72 atoms): 253 to 348 s each on 16 vCPUs (AMD EPYC)."]}